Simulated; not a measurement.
{"material": "amorphous La₂Hf₂O₇", "defect": "W in place of Hf", "method": "These results are calculated by density functional theory, in the hybrid HSE06 unless a key names another functional. The film is modelled by 6 periodic cells, with no surface, which were chosen from 8 for a low energy and a wide gap. First the learned potential PET-MAD-S 1.6 quenched them from the melt at about 80 K/ps, with springs to keep hot anions from pairing. r²SCAN then aged each by keeping whichever of over 100 local disturbances lowered it, and r²SCAN+rVV10 relaxed it to zero stress. Plain r²SCAN then relaxed its atoms once more. Each site is a random Hf atom of a cell. The film only relaxes about the defect, and isn't melted or annealed with it, so an impurity that was there during growth may be bonded otherwise. Our plane-wave PAW DFT code relaxed each charge at fixed volume and spin, first in r²SCAN (500 eV) from distorted starts and from the neighbouring charges' structures, and then in HSE06 (450 eV) from the best of those, at Γ. Spin–orbit coupling and zero-point motion are left out. Charged cells have Kumagai and Oba's correction, and vertical levels that of Gake et al., both in our own code, with the film's dielectric constants from perturbation theory in r²SCAN, at Γ in one to three of its cells.", "known_error": "In our tests, mostly on vacancies, H and main-group guests in oxides and nitrides, a site's thermodynamic level in HSE06 moved by 0.05 eV in VASP at the same structures (root mean square), by 0.2 in a cell four times as large, and by 0.2 with 60% more starts, which moved a mean of six sites by 0.1. Most hardly moved, and a few by 1 eV or more. Those starts moved HSE06's vertical levels by 0.4 eV, and formation energies in both HSE06 and r²SCAN by 0.2, apart from two sites in Si₃N₄. Where we compared them, HSE06's gaps of such cells lay from about 1.5 eV under measured ones (SiO₂ and AlN) to about 1 over (Nb₂O₅), so whether a level near an edge is in a real film's gap isn't settled.", "check_against_measurements": "In HSE06, eleven vertical levels in amorphous oxides were 0.9 eV from measured absorption, photoemission and detrapping energies (root mean square), which misses our bar of 0.6, though an absorption also has the attraction that these leave out. The error in a change was 1.2 eV, against 2.1 for predicting none. HSE06's thermodynamic levels in two silicate glasses failed against redox potentials in melts: under 80% of pairs were in order, and changes were worse than predicting none. A melt compensates each charge and these cells don't, and the errors follow the defect's charge, by about 1 eV for each unit.", "definitions": "A level is the Fermi level at which two relaxed charges are equal in energy, whatever barrier lies between them. A vertical level keeps the atoms of its first charge, and has no attraction between electron and hole. Each method's edges are its own highest filled and lowest empty levels of the same cell with nothing added. They can be tail states, and they and the film's own traps can lie on the miscoordinated atoms that a fast quench leaves. U is the level at which a charge gains an electron less that at which it loses one. It is given only at sites where every carrier is on or beside the defect, and the spin on the W changes in both steps with no bond between anions made or broken, so its mean needn't be the difference of the mean levels. A carrier counts as spread if under about half of it lies in a sphere of 15 atoms' volume. So small a cell can't hold a shallow, hydrogen-like state. A state with no unpaired electron is spin-restricted. Each method has its own state of each charge, which is the lowest that it found, except that one with a spread carrier has to be 0.7 eV lower to count, and one with a carrier trapped elsewhere 0.5 eV. Charges that weren't tried can be lower, as the film itself can trap further carriers. A bond is any contact within 0.45 Å of the covalent radii's sum that no third atom bridges at over 80°. Formation energies have the Fermi level at the method's own valence edge, and exchange atoms with bcc W and hcp Hf. They leave out what the glass itself gained, where undoing the defect shows a gain. If the W held all the change, its formal valence would be the charge plus 4.", "charges_tried": ["+2", "+1", "0", "−1"], "sites": 6, "levels": [{"charges": "+2/+1", "above_valence_edge_in_hse06_ev": {"mean": 3.06, "standard_deviation": 0.17, "sites": 6}, "below_conduction_edge_in_hse06_ev": {"mean": 2.28, "standard_deviation": 0.15, "sites": 6}, "above_valence_edge_by_site_in_hse06_ev": [3.03, 3.01, 2.92, 3.01, 3.39, 2.97], "above_valence_edge_in_r2scan_ev": {"mean": 2.45, "standard_deviation": 0.16, "sites": 6}}, {"charges": "+1/0", "above_valence_edge_in_hse06_ev": {"mean": 3.64, "standard_deviation": 0.16, "sites": 6}, "below_conduction_edge_in_hse06_ev": {"mean": 1.7, "standard_deviation": 0.14, "sites": 6}, "above_valence_edge_by_site_in_hse06_ev": [3.56, 3.49, 3.9, 3.61, 3.77, 3.49], "above_valence_edge_in_r2scan_ev": {"mean": 2.96, "standard_deviation": 0.15, "sites": 6}}, {"charges": "0/−1", "above_valence_edge_in_hse06_ev": {"mean": 4.19, "standard_deviation": 0.19, "sites": 6}, "below_conduction_edge_in_hse06_ev": {"mean": 1.14, "standard_deviation": 0.17, "sites": 6}, "above_valence_edge_by_site_in_hse06_ev": [4.32, 4.01, 4.03, 4.04, 4.46, 4.26], "above_valence_edge_in_r2scan_ev": {"mean": 3.45, "standard_deviation": 0.2, "sites": 6}}], "vertical_levels": [{"from_charge": "+2", "to_charge": "+1", "above_valence_edge_in_hse06_ev": {"mean": 4.18, "standard_deviation": 0.2, "sites": 6}, "below_conduction_edge_in_hse06_ev": {"mean": 1.15, "standard_deviation": 0.17, "sites": 6}, "above_valence_edge_by_site_in_hse06_ev": [4.06, 4.1, 4.27, 4.07, 4.55, 4.04]}, {"from_charge": "+1", "to_charge": "+2", "above_valence_edge_in_hse06_ev": {"mean": 1.92, "standard_deviation": 0.17, "sites": 6}, "below_conduction_edge_in_hse06_ev": {"mean": 3.41, "standard_deviation": 0.17, "sites": 6}, "above_valence_edge_by_site_in_hse06_ev": [1.98, 1.91, 1.64, 1.93, 2.17, 1.91]}, {"from_charge": "+1", "to_charge": "0", "above_valence_edge_in_hse06_ev": {"mean": 4.73, "standard_deviation": 0.2, "sites": 6}, "below_conduction_edge_in_hse06_ev": {"mean": 0.6, "standard_deviation": 0.15, "sites": 6}, "above_valence_edge_by_site_in_hse06_ev": [4.55, 4.57, 4.97, 4.78, 4.96, 4.57]}, {"from_charge": "0", "to_charge": "+1", "above_valence_edge_in_hse06_ev": {"mean": 2.49, "standard_deviation": 0.17, "sites": 6}, "below_conduction_edge_in_hse06_ev": {"mean": 2.84, "standard_deviation": 0.19, "sites": 6}, "above_valence_edge_by_site_in_hse06_ev": [2.57, 2.41, 2.73, 2.28, 2.6, 2.38]}, {"from_charge": "0", "to_charge": "−1", "above_valence_edge_in_hse06_ev": {"mean": 5.31, "standard_deviation": 0.14, "sites": 5}, "below_conduction_edge_in_hse06_ev": {"mean": 0.02, "standard_deviation": 0.09, "sites": 5}, "above_valence_edge_by_site_in_hse06_ev": [5.34, 5.12, null, 5.3, 5.51, 5.27], "notes_on_hse06": ["At 2 of the 6 sites it lies within the conduction band.", "At 1 of the 6 sites there is no value, as a carrier lay away from the defect, the orbital nearest the gap wasn't the defect's, the changed state wasn't found on it, or a calculation failed. The mean leaves such sites out."]}, {"from_charge": "−1", "to_charge": "0", "above_valence_edge_in_hse06_ev": {"mean": 3.02, "standard_deviation": 0.25, "sites": 6}, "below_conduction_edge_in_hse06_ev": {"mean": 2.31, "standard_deviation": 0.25, "sites": 6}, "above_valence_edge_by_site_in_hse06_ev": [3.21, 2.85, 2.85, 2.7, 3.32, 3.18]}], "u_by_charge_in_hse06_ev": {"+1": {"mean": 0.58, "standard_deviation": 0.21, "sites": 6}, "0": {"mean": 0.55, "standard_deviation": 0.24, "sites": 6}}, "states_in_hse06": [{"charge": "+2", "sites_where_it_is_the_lowest_of_the_charges_tried_somewhere_in_the_gap": 6, "sites_by_unpaired_electrons": {"0": 6}, "bonds_of_the_added_W": {"O": {"mean_number": 6.0, "mean_length_angstrom": 1.93}}, "formation_energy_in_r2scan_ev": {"mean": 0.58, "standard_deviation": 0.25, "sites": 6}}, {"charge": "+1", "sites_by_where_its_carriers_lie": {"on or beside the defect": 6}, "sites_where_it_is_the_lowest_of_the_charges_tried_somewhere_in_the_gap": 6, "sites_by_unpaired_electrons": {"1": 6}, "sites_by_element_with_most_spin": {"W": 6}, "spin_on_the_added_W_where_the_state_has_unpaired_electrons": {"mean": 0.7, "standard_deviation": 0.02, "sites": 6}, "bonds_of_the_added_W": {"O": {"mean_number": 6.0, "mean_length_angstrom": 1.99}}, "formation_energy_in_r2scan_ev": {"mean": 3.03, "standard_deviation": 0.13, "sites": 6}}, {"charge": "0", "sites_by_where_its_carriers_lie": {"on or beside the defect": 6}, "sites_where_it_is_the_lowest_of_the_charges_tried_somewhere_in_the_gap": 6, "sites_by_unpaired_electrons": {"2": 5, "0": 1}, "sites_by_element_with_most_spin": {"W": 5}, "spin_on_the_added_W_where_the_state_has_unpaired_electrons": {"mean": 1.42, "standard_deviation": 0.02, "sites": 5}, "bonds_of_the_added_W": {"O": {"mean_number": 6.0, "mean_length_angstrom": 2.05}}, "formation_energy_in_r2scan_ev": {"mean": 5.99, "standard_deviation": 0.09, "sites": 6}}, {"charge": "−1", "sites_by_where_its_carriers_lie": {"on or beside the defect": 6}, "sites_where_it_is_the_lowest_of_the_charges_tried_somewhere_in_the_gap": 6, "sites_by_unpaired_electrons": {"3": 6}, "sites_by_element_with_most_spin": {"W": 6}, "spin_on_the_added_W_where_the_state_has_unpaired_electrons": {"mean": 2.1, "standard_deviation": 0.06, "sites": 6}, "bonds_of_the_added_W": {"O": {"mean_number": 6.0, "mean_length_angstrom": 2.12}}, "formation_energy_in_r2scan_ev": {"mean": 9.44, "standard_deviation": 0.18, "sites": 6}}], "film": {"cells": 6, "atoms_in_a_cell": {"Hf": 20, "La": 20, "O": 70}, "atoms_of_all_its_cells_by_number_of_bonds_in_r2scan": {"Hf": {"5": 11, "6": 97, "7": 12}, "La": {"5": 4, "6": 22, "7": 49, "8": 41, "9": 4}, "O": {"2": 1, "3": 117, "4": 283, "5": 19}}, "density_in_r2scan_rvv10_g_per_cm3": 7.65, "static_dielectric_constant_in_r2scan": 21.95, "electronic_dielectric_constant_in_r2scan": 4.19, "gap_in_hse06_ev": 5.33, "gap_in_r2scan_ev": 4.24, "cells_found_to_trap_one_hole_stably_with_nothing_added_in_hse06": "6 of 6", "level_of_that_hole_above_valence_edge_in_hse06_ev": {"mean": 0.78, "standard_deviation": 0.09, "sites": 6}, "cells_found_to_trap_one_electron_stably_with_nothing_added_in_hse06": "6 of 6", "level_of_that_electron_above_valence_edge_in_hse06_ev": {"mean": 4.6, "standard_deviation": 0.2, "sites": 6}}, "run_times": ["a batch of r²SCAN relaxations in our DFT code, 87 runs (110 atoms): 16 to 793 s each on 16 vCPUs (AMD EPYC, Intel Xeon).", "a batch of HSE06 relaxations in our DFT code, 37 runs (110 atoms): 55 to 1,087 s each on 16 vCPUs (AMD EPYC).", "a batch of HSE06 single points in our DFT code, 6 runs (110 atoms): 806 to 1,033 s each on 16 vCPUs (AMD EPYC)."]}